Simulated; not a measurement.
{"formula": "La4RuSn2", "space_group": "C2/m", "property": "orbital make-up of the electronic states", "method": {"name": "r²SCAN, with Löwdin's projections of the states", "program": "our DFT code", "known_error": "In our tests on 61 crystals, our DFT code and VASP agreed within 0.05 eV on a centre and 1 point on a share nine times in ten, but another choice of orbitals often changes a share by 10 to 60% of itself, and typically moves a centre by 0.1 eV, or by 0.3 for an early metal's d and 0.7 for a metal's p."}, "notes": ["Our DFT code projects the states on free atoms' orbitals, made orthogonal by Löwdin's method, and our own script averages over energy, so counts and shares are approximate.", "A shell's centre is the mean energy of the middle 80% of its filled states, over all its element's atoms, and its marks are the means around their 10% and 90% points. Its count includes its share of the bonds, so a formally empty shell has one too.", "Energies are from the Fermi level, and states are counted down to −12 eV, or −17 for La 5d, Sn 5s and Sn 5p. A shell may have gaps between its marks, so its centre is a mean and needn't be a level. Weight in a distant band can pull a mark far out, and the centre too.", "Densities of states are of both spins, and are converged to about 5%, except beside narrow peaks and in dips. Those at the Fermi level are averaged over about 0.1 eV, so beside a steep edge they take in its tail.", "The rest of the states lies in shells that aren't named, such as most elements' outer s, or in no orbital, as between the atoms. Most metals' empty p shells aren't projected on, so their neighbours' counts and shares take in part of that weight.", "The d shell of La is wide enough to take in part of the neighbours' states, so its weight in the filled states and at the Fermi level can be too high.", "The f shell of La is empty in the free atom, so its count is mixed in from other states, and its weight in the filled states and at the Fermi level depends much on the projection.", "These states are calculated without spin–orbit coupling, which would split Sn 5p."], "values": {"filled_shells": {"La 5d": {"electrons_per_atom": 2.1, "centre_eV": -1.74, "lower_mark_eV": -4.3, "upper_mark_eV": -0.4}, "La 4f": {"electrons_per_atom": 0.2, "centre_eV": -1.45, "lower_mark_eV": -2.8, "upper_mark_eV": -0.3}, "Ru 4d": {"electrons_per_atom": 7.4, "centre_eV": -2.03, "lower_mark_eV": -2.6, "upper_mark_eV": -1.2}, "Sn 5s": {"electrons_per_atom": 1.4, "centre_eV": -7.11, "lower_mark_eV": -8.0, "upper_mark_eV": -5.2}, "Sn 5p": {"electrons_per_atom": 2.9, "centre_eV": -1.79, "lower_mark_eV": -3.3, "upper_mark_eV": -0.8}}, "states_at_the_fermi_level_per_eV_per_atom": 0.66, "mean_states_per_eV_per_atom_in_ranges_from_the_fermi_level": {"−1.5 to 0 eV": 0.82, "−0.3 to 0 eV": 0.54, "0 to 0.3 eV": 0.94, "0 to 1.5 eV": 0.97}, "shares_at_the_fermi_level_percent": {"La 5d": 65, "Sn 5p": 9, "La 4f": 6, "Ru 4d": 5, "Sn 5s": 1, "the rest": 14}, "states_at_the_fermi_level_per_eV_per_atom_of_its_element": {"La 5d": 0.75, "La 4f": 0.063, "Ru 4d": 0.24, "Sn 5s": 0.023, "Sn 5p": 0.2}}, "structure": {"cell": {"a": 11.825, "b": 4.811, "c": 8.856, "beta": 120.77}, "sites": [["La", "4i", 0.0678, 0, 0.3434], ["La", "4i", 0.3283, 0, 0.9436], ["Ru", "2a", 0, 0, 0], ["Sn", "4i", 0.3561, 0, 0.3456]], "relaxed_in": "r²SCAN", "starting_structure": "a calculated one from the Alexandria database"}, "ground_state": {"method": "r²SCAN", "program": "our DFT code", "energy_above_hull_meV_per_atom": 51, "magnetic_order": "none"}, "notes_on_the_results": {"notes": ["Within 1.5 eV of the Fermi level the density of states, per eV and atom and averaged over about 0.1 eV, is highest (1.39) at the upper end of that range. Within 1.5 eV of the Fermi level it is lowest (0.47) at −0.50 eV."]}, "run_times": {"this_property": ["Our DFT code, r²SCAN single point with density of states (7 atoms, 9×9×9 k-mesh, 16×16×16 k-mesh for the density of states): 91 s on 16 vCPUs (AMD EPYC)."]}}